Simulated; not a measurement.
{"formula": "HoIr", "space_group": "Pm-3m", "property": "plasma frequency and Fermi velocity", "method": {"name": "r²SCAN", "program": "Our DFT code and BoltzTraP2 26.3.1", "known_error": "In our tests on 28 metals, its plasma frequencies missed the measured ones by 13% in the median and were mostly too high, most of all in the magnets Fe and FeSn, at 1.7 and 2.6 times the measured."}, "notes": ["BoltzTraP2 interpolated the bands from 1575 irreducible k-points. The sums over the Fermi surface are at 300 K, without spin–orbit coupling, averaged over magnetic domains. The plasma frequency is Drude's, unscreened. All electrons are taken to have one mean free path λ, which isn't calculated. Correlations that make electrons heavier are left out.", "These are the figures of the magnetic order that is given, and can change much with that order.", "The remaining notes are on the crystal's structure and ground state.", "Ho is calculated as trivalent, with its 4f electrons held in the core, so their moment and levels are left out. Its PAW file is pslibrary's, regenerated with an added f projector that was set by agreement with VASP.", "The ground state's values with spin–orbit coupling are our DFT code's without it, plus the changes that VASP finds in r²SCAN, since our DFT code can't add it with our PAW files that hold 4f electrons in the core."], "caution": "The crystal's structure or ground state is in some doubt; see the notes after the results.", "values": {"plasma_frequency_eV": 3.85, "rms_fermi_velocity_1e5_m_per_s": 6.5, "resistivity_times_mean_free_path_1e-16_ohm_m2": 25.9}, "structure": {"cell": {"a": 3.387}, "sites": [["Ho", "1a", 0, 0, 0], ["Ir", "1b", 0.5, 0.5, 0.5]], "relaxed_in": "r²SCAN", "starting_structure": "a measured one from the Crystallography Open Database"}, "ground_state": {"method": "r²SCAN", "program": "our DFT code", "energy_above_hull_meV_per_atom": 0, "magnetic_order_without_4f_moments": "antiferromagnetic", "kind_of_order_is_decided_in_this_method": false}, "notes_on_the_results": {"notes": ["The remaining notes are on the crystal's structure and ground state.", "The magnetic order is undecided, since the lowest states are too close to rank with confidence. DFT often gives a metal weak moments, outside its 4f shells, that the real one lacks, so this one's may not be real.", "In its magnetic order, a distortion strains the crystal by up to 1.0%, which is averaged out in the structure that is given."]}, "run_times": {"this_property": ["Our DFT code, r²SCAN single point with band energies, 8 runs (4 atoms, 2,744 k-points, spin-polarised): from 9 s (bands at 105 k-points) to 16 s (bands at 787 k-points) on 16 vCPUs (AMD EPYC), summing to 1.7 min.", "BoltzTraP2, band interpolation and Boltzmann transport, 4 runs (4 atoms): from 16 s (10 bands, 105 irreducible k-points) to 39 s (14 bands, 1,575 irreducible k-points) on 4 vCPUs (AMD EPYC), summing to 1.7 min.", "Together these used 35 vCPU-minutes."]}}